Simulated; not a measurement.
{"formula": "ScTe", "space_group": "P6_3/mmc", "property": "dilute substitutional solute", "of": {"solute": "Cu"}, "method": {"name": "r²SCAN+rVV10 supercell, relaxed in a fixed cell and corrected for its strain", "program": "dft", "known_error": "In pure non-magnetic metals, plain r²SCAN missed 22 measured heats of solution by 0.13 eV on average and up to 0.5, 32 changes of volume by 0.6 Å³ and up to 3.8, with transition metals' the worst, and 18 bindings with a vacancy by 0.07 eV and up to 0.2, and all three heats at saturation were 0.3 to 0.7 eV too high; no compound was checked."}, "notes": ["One atom of Cu took the place of one of Te or Sc in a supercell of 48 atoms that repeats every 10.7 Å, and the atoms were relaxed in the fixed cell. Each of two unlike sites was calculated.", "No site between the atoms was calculated. Each relaxation kept its starting symmetry, so a lower form with less would have been missed. Zero-point motion and the entropy of vibrations are left out.", "The values leave out spin–orbit coupling."], "structure": {"cell": {"a": 4.116, "c": 6.902}, "sites": [["Sc", "2a", 0, 0, 0], ["Te", "2c", "1/3", "2/3", 0.25]], "relaxed_in": "r²SCAN+rVV10", "starting_structure": "a calculated one from the Materials Project"}, "values": {"replaces": "Te", "heat_of_solution_from_its_element_eV": 0.46, "chemical_potential_of_the_replaced_atom_for_that_heat_from_its_element_eV": -2.6, "heat_of_solution_at_saturation_eV": 0.86, "change_of_volume_Å3_per_solute_atom": -5.8}, "ground_state": {"method": "r²SCAN+rVV10", "program": "dft", "energy_above_hull_meV_per_atom": 0, "magnetic_order": "none"}, "notes_on_the_results": {"notes": ["Its heat of solution on Te is 0.46 eV, counted from fcc Cu (space group Fm-3m). That is for the growth of the host that favours the solute most, with a chemical potential, counted from the element at 0 K, of −2.60 eV for Te, in equilibrium with solid Sc₃Te₂ from Alexandria. It would be 1.58 eV on Sc, in the growth that favours each. So those differences aren't site preferences. In a growth in which the host is poorest in Te, the Cu prefers the site of Te to that of Sc by 1.44 eV. In a growth in which the host is poorest in Sc, the Cu prefers the site of Te to that of Sc by 0.79 eV. At saturation the heat on Te is 0.86 eV, with chemical potentials, counted from the elements at 0 K, of −0.18 eV for Cu and −2.37 eV for Te, in equilibrium with solid ScCu from the Materials Project. The higher that is, the less dissolves.", "Relaxing moves the nearest atoms: 6 Sc by 0.27 Å inwards on average. By the cell's stress and the host's bulk modulus, each atom of Cu would shrink the crystal by 5.8 Å³, or 23% of a mean atom's volume. The Cu has next to no moment.", "The remaining notes are on the crystal's structure and ground state.", "Another structure of this formula, a measured one (COD 2018282) in space group P6_3/mmc too but with its atoms arranged differently, lies 17 meV per atom above the crystal."]}, "run_times": {"this_property": ["Choice of a supercell: 3 s on 16 vCPUs (AMD EPYC).", "r²SCAN+rVV10 single point, 7 runs: from 20 s (4 atoms, 1,344 k-points) to 1.7 min (48 atoms, 3×3×3 k-mesh, spin-polarised) on 16 vCPUs (AMD EPYC), summing to 6.0 min.", "r²SCAN+rVV10 relaxation in a fixed cell, 4 runs (48 atoms, 3×3×3 k-mesh): from 29 s (4 steps) to 99 s (6 steps) on 16 vCPUs (AMD EPYC), summing to 3.8 min.", "Together these used 2.6 vCPU-hours.", "Its runs, timed or not, include those on the perfect crystal, but not any shared ones behind its elements' energies and its competing phases."]}}